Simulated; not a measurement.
{"formula": "W3Fe3N", "space_group": "Fd-3m", "property": "dilute substitutional solute", "of": {"solute": "Al"}, "method": {"name": "r²SCAN supercell, relaxed in a fixed cell and corrected for its strain", "program": "dft", "known_error": "In pure non-magnetic metals, plain r²SCAN missed 22 measured heats of solution by 0.13 eV on average and up to 0.5, 32 changes of volume by 0.6 Å³ and up to 3.8, with transition metals' the worst, and 18 bindings with a vacancy by 0.07 eV and up to 0.2, and all three heats at saturation were 0.3 to 0.7 eV too high; no compound was checked; no magnet was checked in this functional."}, "notes": ["One atom of Al took the place of one of Fe or W or N in a ferromagnetic supercell of 112 atoms that repeats every 11.1 Å, and the atoms were relaxed in the fixed cell. Each of four unlike sites was calculated.", "An element's sites are numbered in the order in which the structure lists them.", "The values leave out spin–orbit coupling.", "The remaining notes are on the crystal's structure and ground state.", "r²SCAN can give a metal moments that are too large, or that the real one lacks, and can choose the wrong order.", "r²SCAN puts the magnetic metals Cr, Fe and Co too low in energy beside many of their compounds, so this crystal's energy above the hull may be too high."], "caution": "Some of these results are doubtful; see the notes after them.", "structure": {"origin_choice": 2, "cell": {"a": 11.128}, "sites": [["W", "48f", 0.4282, 0.125, 0.125], ["Fe", "16c", 0, 0, 0], ["Fe", "32e", 0.2069, 0.2069, 0.2069], ["N", "16d", 0.5, 0.5, 0.5]], "relaxed_in": "r²SCAN", "starting_structure": "a calculated one from the Materials Project"}, "values": {"replaces": "Fe", "site": ["Fe", "16c", 0, 0, 0], "heat_of_solution_from_its_element_eV": -1.12, "chemical_potential_of_the_replaced_atom_for_that_heat_from_its_element_eV": 0.0, "heat_of_solution_at_saturation_eV": 1.18, "change_of_volume_Å3_per_solute_atom": 1.8}, "ground_state": {"method": "r²SCAN", "program": "dft", "energy_above_hull_meV_per_atom": 92, "magnetic_order": "ferromagnetic"}, "notes_on_the_results": {"notes": ["Its heat of solution on Fe1 is −1.12 eV, counted from fcc Al (space group Fm-3m), so dissolving it gives off heat. By these energies the host lies above a mixture of other phases, and so can't grow in equilibrium. The conditions that those would set stand in for its growth, with a chemical potential, counted from the element at 0 K, of 0.00 eV for Fe. Those conditions are richer in its gas than 1 bar at 1000 K, so that limit isn't kept here. The heat would be −0.90 eV on Fe2, −0.40 eV on W and 3.53 eV on N. At saturation the heat on Fe1 is 1.18 eV, with chemical potentials, counted from the elements at 0 K, of −2.30 eV for Al and 0.00 eV for Fe, in equilibrium with elemental Fe, elemental W, solid WN from OQMD and solid AlN from the Materials Project. That heat depends on how stable solid WN really is, for which only a predicted structure was used. The higher the heat at saturation, the less dissolves. The host lies 92 meV per atom above its competing phases of other formulas, and is taken as level with them for the chemical potentials, which is a convention: setting them by the host and some of those phases could move a heat by many times that much.", "With the Al on Fe1, relaxing moves the nearest atoms: 6 Fe by 0.04 Å outwards; 6 W by under 0.01 Å. The Al stays on the site, and as nearest neighbours has 6 Fe at 2.44 Å and 6 W at 2.79 Å. By the cell's stress and the host's bulk modulus, each atom of Al would swell the crystal by 1.8 Å³, or 15% of a mean atom's volume. The Al has next to no moment. It changes the crystal's net moment by −2.20 μB.", "On Fe2 the Al would change the volume by +0.8 Å³, and has 6 Fe at 2.43 to 2.55 Å and 6 W at 2.69 to 2.80 Å. On W it would change the volume by −1.1 Å³, and has 2 N at 2.18 Å and 2 Fe at 2.62 Å. On N it would change the volume by +10.6 Å³, ends 1.16 Å off the site, and has 6 W at 2.37 to 2.78 Å.", "No site between the atoms was calculated. Each cell was relaxed again after the Al had been pushed 0.3 Å off its place, so that no symmetry could hold it. That lowered the cell's energy by 1.23 eV for the lone Al on N, and the results above are for that form. A lower form may still have been missed. Zero-point motion and the entropy of vibrations are left out."]}, "run_times": {"this_property": ["Choice of a supercell, 2 runs: 1 to 2 s each on 16 vCPUs.", "r²SCAN single point (28 atoms, 432 k-points, spin-polarised): 1.8 min on 4 vCPUs (Intel Xeon Platinum 8488C).", "r²SCAN single point, 6 runs (spin-polarised): from 13 s (28 atoms, 432 k-points) to 18 min (112 atoms, 108 k-points) on 16 vCPUs, summing to 39 min.", "r²SCAN single point (112 atoms, 108 k-points, spin-polarised): 15 min on 32 vCPUs (Intel Xeon).", "r²SCAN relaxation in a fixed cell, 13 runs (112 atoms, 3×3×3 k-mesh, spin-polarised): from 66 s (4 steps) to 23 min (9 steps) on 16 vCPUs, summing to 1.9 h.", "Together these used 48 vCPU-hours.", "Its runs, timed or not, include those on the perfect crystal, but not any shared ones behind its elements' energies and its competing phases."]}}